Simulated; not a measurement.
{"formula": "KGaP4O12", "space_group": "C2/m", "property": "Bader charges", "method": {"name": "r²SCAN, with Bader's analysis of the density", "program": "our DFT code", "known_error": "In our tests on over 100 crystals, our DFT code's and VASP's mean charges of an element differed by 0.01 e in the median, and by about 0.3 e at most, in perchlorates, where our DFT code's match a calculation with all the electrons."}, "notes": ["Sites are numbered by element in the order of the structure's list, and are given only where an element's atoms differ by 0.05 e or more.", "A Bader charge is not an oxidation state: in a salt it's usually smaller, and in an alloy it also counts how the atoms share the space.", "Our own script averages the atoms' charges, and gives any maximum of the density on a bond between two like atoms of a non-metal or metalloid to those atoms.", "The remaining notes are on the crystal's structure and ground state.", "The gap in r²SCAN is typically 20 to 30% too narrow, by our tests."], "structure": {"cell": {"a": 16.828, "b": 12.285, "c": 5.134, "beta": 101.08}, "sites": [["K", "4i", 0.0912, 0, 0.7429], ["Ga", "4e", 0.25, 0.25, 0], ["P", "8j", 0.0773, 0.2223, 0.1641], ["P", "8j", 0.1897, 0.3799, 0.4689], ["O", "4g", 0, 0.2851, 0], ["O", "4i", 0.3414, 0, 0.6086], ["O", "8j", 0.0539, 0.1229, 0.2881], ["O", "8j", 0.1081, 0.3149, 0.3821], ["O", "8j", 0.1381, 0.2124, 0.9841], ["O", "8j", 0.2164, 0.3743, 0.7628], ["O", "8j", 0.249, 0.152, 0.694]], "relaxed_in": "r²SCAN", "starting_structure": "a measured one from the Crystallography Open Database"}, "values": {"mean_charges_e": {"K": 0.91, "Ga": 2.15, "P": 3.88, "O": -1.55}, "charges_of_unlike_sites_e": {"O1": -1.59, "O2": -1.6, "O3": -1.54, "O4": -1.6, "O5": -1.52, "O6": -1.51, "O7": -1.53}, "mean_basin_volumes_Å3": {"K": 20.5, "Ga": 6.6, "P": 2.8, "O": 16.4}}, "ground_state": {"method": "r²SCAN", "program": "our DFT code", "energy_above_hull_meV_per_atom": 0, "magnetic_order": "none"}, "notes_on_the_results": {"notes": ["The basins leave out 10% of the cell, where the density is under 0.001 electrons per bohr³."]}, "run_times": {"this_property": ["Our DFT code, r²SCAN single point with Bader charges (36 atoms, 81 k-points): 24 s on 16 vCPUs (AMD EPYC)."]}}